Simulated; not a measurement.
{"formula": "Ho3Co11B4", "space_group": "P6/mmm", "property": "magnetic ground state among collinear orders", "method": {"name": "r²SCAN", "program": "our DFT code", "known_error": "On metals of V to Ni other than oxides and halides in our tests, it told rightly whether a magnet has a net moment or is an antiferromagnet in 82 of 96, made strong magnets' net moments 14% too large on average, and gave moments to 13 of 22 that have no magnetic order. Its competing phases and elements may have used one too. Put on one zero, their energies agreed within 0.13 meV per atom in nine of ten, but about one magnetic run in fifty ended in another state."}, "notes": ["The moments are spins alone, and a site's is that within a sphere whose radius is about 0.4 of its atom's shortest bond.", "A label such as Ho1 counts that element's sites, in the structure's order.", "Moments that are too large can reverse the polarisation's sign, as they do in iron.", "Ho is calculated as trivalent, with its 4f electrons held in the core, so their moment and levels are left out. Its PAW file is pslibrary's, regenerated with an added f projector that was set by agreement with VASP.", "r²SCAN puts the magnetic metals Cr, Fe and Co too low in energy beside many of their compounds, so one that has been made can seem unstable, most of all where that element is among its competing phases.", "In our tests r²SCAN made most magnetic metals' net moments too large, a few by over half. A weak moment can be several times too large, and even a large one may not be real."], "caution": "Some of these results are doubtful; see the notes after them.", "structure": {"cell": {"a": 5.007, "c": 9.66}, "sites": [["Ho", "1a", 0, 0, 0], ["Ho", "2e", 0, 0, 0.3444], ["Co", "2c", "1/3", "2/3", 0], ["Co", "3g", 0.5, 0, 0.5], ["Co", "6i", 0.5, 0, 0.1996], ["B", "4h", "1/3", "2/3", 0.3519]], "relaxed_in": "r²SCAN", "starting_structure": "a calculated one from the Materials Project"}, "values": {"magnetic_order_without_4f_moments": "ferromagnetic", "kind_of_order_is_decided_in_this_method": false, "net_moment_without_4f_moments_μB_per_formula_unit": 10.4, "magnetisation_without_4f_moments_T": 0.58, "site_moments_without_4f_moments_μB": {"Ho1": -0.21, "Ho2": -0.12, "Co1": 1.95, "Co2": 0.1, "Co3": 1.34, "B": -0.03}, "list_of_orders": [{"order": "parallel spins with another filling of the orbitals", "energy_meV_per_magnetic_atom": -7.0}, {"order": "parallel spins", "energy_meV_per_magnetic_atom": 0}, {"order": "spins opposed in none of the Co1–Co3 pairs at 2.41 Å and 1/5 of the Co3–Co3 pairs at 5.81 Å", "energy_meV_per_magnetic_atom": 2.8}, {"order": "spins opposed in all of the Co1–Co3 pairs at 2.41 Å and none of the Co3–Co3 pairs at 5.81 Å (1.1 μB on Co)", "energy_meV_per_magnetic_atom": 212}]}, "ground_state": {"method": "r²SCAN", "program": "our DFT code", "energy_above_hull_meV_per_atom": 33}, "notes_on_the_results": {"notes": ["By their coarse meshes of k-points, the list's energies can be several meV off.", "The polarisation is averaged over about 0.1 eV, and is negative since it favours the minority spin.", "The magnetic order is undecided, since the lowest states are too close to rank with confidence. One of them has opposed spins and no net moment, and the values are for another.", "This is the lowest state found from 26 collinear starts. The list's distances and energies, per magnetic atom, are from rougher runs with fewer k-points, on the structure relaxed from parallel spins. With the two compared states relaxed and with the full k-points, the best other state lies 2.0 meV per magnetic atom higher. The list leaves out further states, from +84 up. The atoms that count as magnetic here are 8/11 of the Co."]}}